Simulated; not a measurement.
{"formula": "C8HKN4O2", "space_group": "P2_1/c", "property": "band gap", "method": {"name": "HSE06, without phonons or spin–orbit coupling, but for the values that name the coupling", "program": "dft", "known_error": "In our tests on 150 semiconductors to which it gave 1 to 4 eV, HSE06 missed the measured gap by 0.3 eV on average, and was up to about 1 eV too narrow in ionic ones."}, "notes": ["Coordinates of k are in the reciprocal axes of the conventional cell."], "caution": "The crystal's structure or ground state is in some doubt; see the notes after the results.", "structure": {"cell": {"a": 4.007, "b": 9.325, "c": 21.455, "beta": 95.96}, "sites": [["K", "4e", 0.1538, 0.1121, 0.402], ["C", "4e", 0.1757, 0.1231, 0.2211], ["C", "4e", 0.2693, 0.5164, 0.4387], ["C", "4e", 0.3196, 0.1987, 0.6552], ["C", "4e", 0.3322, 0.7319, 0.9609], ["C", "4e", 0.3457, 0.0558, 0.172], ["C", "4e", 0.3757, 0.5926, 0.6676], ["C", "4e", 0.3914, 0.6512, 0.4219], ["C", "4e", 0.4388, 0.1609, 0.1311], ["O", "4e", 0.0584, 0.0664, 0.2652], ["O", "4e", 0.3568, 0.0808, 0.6326], ["N", "4e", 0.1625, 0.2294, 0.7072], ["N", "4e", 0.1699, 0.0967, 0.9494], ["N", "4e", 0.2727, 0.6422, 0.9956], ["N", "4e", 0.3928, 0.7165, 0.6639], ["H", "4e", 0.0655, 0.1512, 0.7331]], "relaxed_in": "r²SCAN+rVV10", "starting_structure": "a measured one from the Crystallography Open Database"}, "values": {"band_gap_eV": 2.2, "gap_type": "indirect", "valence_top_at": "zone-boundary point k = (0.5, 0, 0)", "conduction_bottom_at": "Γ", "least_direct_gap_eV": 2.36, "least_direct_gap_at": "Γ", "band_gap_with_spin_orbit_eV": 2.2}, "ground_state": {"method": "r²SCAN+rVV10", "program": "dft", "energy_above_hull_meV_per_atom": 300, "band_gap_eV": 1.57, "magnetic_order": "none"}, "notes_on_the_results": {"notes": ["Spin–orbit coupling doesn't change the gap in r²SCAN on this structure, and so is taken not to change HSE06's.", "The remaining notes are on the crystal's structure and ground state.", "Its volume ends 5% smaller than in the measured structure from which it began."]}, "run_times": {"this_property": ["HSE06 single point with band energies (64 atoms, 15 k-points, bands at 7 k-points): 36 s on 32 vCPUs (AMD EPYC).", "r²SCAN single point, 2 runs (64 atoms): 9 s (12 k-points) and 28 s (48 k-points) on 16 vCPUs (AMD EPYC).", "r²SCAN single point with band energies, 3 runs (64 atoms, 12 k-points): from 14 s (bands at 10 k-points) to 25 s (bands at 50 k-points) on 16 vCPUs (AMD EPYC), summing to 57 s.", "r²SCAN+SOC single point with band energies (64 atoms, 12 k-points, with a search for the band edges over many further k-points): 36 s on 16 vCPUs (AMD EPYC).", "Together these used 54 vCPU-minutes.", "Of these, the runs added for a study of the band edges with spin–orbit coupling (methods run: r²SCAN, r²SCAN+SOC) used 35 vCPU-minutes.", "A calculation may also rest on runs that weren't added for it."]}}